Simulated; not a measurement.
{"formula": "BiMn(BO3)2", "space_group": "P-1", "property": "Bader charges", "method": {"name": "r²SCAN+U (U = 1.7 eV on Mn), with Bader's analysis of the density", "program": "our DFT code", "known_error": "In our tests on over 100 crystals, our DFT code's and VASP's mean charges of an element differed by 0.01 e in the median, and by about 0.3 e at most, in perchlorates, where our DFT code's match a calculation with all the electrons."}, "notes": ["Sites are numbered by element in the order of the structure's list, and are given only where an element's atoms differ by 0.05 e or more.", "A Bader charge is not an oxidation state: in a salt it's usually smaller, and in an alloy it also counts how the atoms share the space.", "Our own script averages the atoms' charges, and gives any maximum of the density on a bond between two like atoms of a non-metal or metalloid to those atoms.", "The values leave out spin–orbit coupling.", "The remaining notes are on the crystal's structure and ground state.", "In our tests on oxides, the gap in r²SCAN with a U missed measured ones by 0.5 eV on average, and was about as often too wide as too narrow.", "r²SCAN+U can choose the wrong magnetic order, or give one to a crystal that really has none.", "With a U, an order of the d orbitals can distort a crystal far more than it really does."], "structure": {"cell": {"a": 4.756, "b": 4.885, "c": 5.881, "alpha": 90.99, "beta": 111.99, "gamma": 117.88}, "sites": [["Bi", "1a", 0, 0, 0], ["Mn", "1g", 0, 0.5, 0.5], ["B", "2i", 0.4861, 0.2521, 0.7189], ["O", "2i", 0.2179, 0.4881, 0.2813], ["O", "2i", 0.22, 0.2963, 0.7231], ["O", "2i", 0.4629, 0.9671, 0.7385]], "relaxed_in": "r²SCAN+U (U = 1.7 eV on Mn)", "starting_structure": "a calculated one from the Alexandria database"}, "values": {"mean_charges_e": {"Bi": 2.09, "Mn": 1.92, "B": 2.41, "O": -1.47}, "charges_of_unlike_sites_e": {"O1": -1.46, "O2": -1.45, "O3": -1.51}, "mean_basin_volumes_Å3": {"Bi": 17.1, "Mn": 7.9, "B": 1.6, "O": 13.4}}, "ground_state": {"method": "r²SCAN+U", "program": "our DFT code", "energy_above_hull_meV_per_atom": 23, "magnetic_order": "antiferromagnetic"}, "notes_on_the_results": {"notes": ["The remaining notes are on the crystal's structure and ground state.", "The crystal's relaxation began in space group R-3 with 10 atoms in the primitive cell, and didn't keep that symmetry."]}, "run_times": {"this_property": ["Our DFT code, r²SCAN+U single point with Bader charges (20 atoms, 192 k-points, spin-polarised): 48 s on 16 vCPUs (AMD EPYC)."]}}